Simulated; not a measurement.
{"formula": "La2O3", "space_group": "R-3c", "property": "infrared spectrum", "method": {"name": "r²SCAN, from the harmonic vibrations at Γ and the Born charges", "program": "dft", "known_error": "In our tests of r²SCAN on 200 measured infrared and Raman lines of 41 crystals, half of the frequencies were within 1.6% and nine in ten within 7%, soft ones worst, but no intensity was compared with a measurement."}, "notes": ["By symmetry, the optical modes are 2A1g + 5Eg, seen in Raman spectra alone; 2A2u + 4Eu, seen in infrared spectra alone; and 2A1u + 3A2g, seen in neither.", "Only a few kinds of bond are examined in naming a mode's motion, so it may also stretch others.", "The lines are at their harmonic, transverse frequencies. Stability away from Γ wasn't calculated. Intensities are areas, averaged over directions and for a mole of the formula as it's written. A relative one has the largest as 100, and is null where symmetry forbids the line. Brackets give the direction of the field that is absorbed. Only the main shares of the kinetic energy are given.", "The remaining notes are on the crystal's structure and ground state.", "The gap in r²SCAN is typically 20 to 30% too narrow, by our tests."], "structure": {"cell": {"a": 6.251, "c": 15.628}, "sites": [["La", "12c", 0, 0, 0.1374], ["O", "18e", 0.2856, 0, 0.25]], "relaxed_in": "r²SCAN", "starting_structure": "a calculated one from the Alexandria database"}, "values": {"infrared_active_lines": 6, "strongest_line_cm-1": 225, "its_intensity_km_per_mol": 2513, "total_intensity_km_per_mol": 4948, "highest_polar_longitudinal_frequency_cm-1": 546, "lines": [{"frequency_cm-1": 111, "symmetry": "A2g", "relative_intensity": null, "raman_active": false, "kinetic_energy": "La 100%"}, {"frequency_cm-1": 136, "symmetry": "Eu (⊥ c)", "relative_intensity": 0, "raman_active": false, "kinetic_energy": "La 98%"}, {"frequency_cm-1": 147, "symmetry": "Eg", "relative_intensity": null, "raman_active": true, "kinetic_energy": "La 96%"}, {"frequency_cm-1": 149, "symmetry": "A1g", "relative_intensity": null, "raman_active": true, "kinetic_energy": "La 100%"}, {"frequency_cm-1": 177, "symmetry": "Eg", "relative_intensity": null, "raman_active": true, "kinetic_energy": "La 93%"}, {"frequency_cm-1": 187, "symmetry": "A1u", "relative_intensity": null, "raman_active": false, "kinetic_energy": "La 100%"}, {"frequency_cm-1": 214, "symmetry": "A2u (∥ c)", "relative_intensity": 52, "raman_active": false, "kinetic_energy": "O 85%", "motion": "stretches La–O"}, {"frequency_cm-1": 223, "symmetry": "Eg", "relative_intensity": null, "raman_active": true, "kinetic_energy": "O 95%"}, {"frequency_cm-1": 225, "symmetry": "Eu (⊥ c)", "relative_intensity": 100, "raman_active": false, "kinetic_energy": "O 88%", "motion": "stretches La–O"}, {"frequency_cm-1": 262, "symmetry": "A2g", "relative_intensity": null, "raman_active": false, "kinetic_energy": "O 100%"}, {"frequency_cm-1": 289, "symmetry": "Eu (⊥ c)", "relative_intensity": 38, "raman_active": false, "kinetic_energy": "O 96%", "motion": "stretches La–O"}, {"frequency_cm-1": 302, "symmetry": "Eg", "relative_intensity": null, "raman_active": true, "kinetic_energy": "O 95%", "motion": "stretches La–O"}, {"frequency_cm-1": 329, "symmetry": "A1g", "relative_intensity": null, "raman_active": true, "kinetic_energy": "O 100%", "motion": "stretches La–O"}, {"frequency_cm-1": 345, "symmetry": "Eu (⊥ c)", "relative_intensity": 2, "raman_active": false, "kinetic_energy": "O 99%", "motion": "stretches La–O"}, {"frequency_cm-1": 349, "symmetry": "A2u (∥ c)", "relative_intensity": 6, "raman_active": false, "kinetic_energy": "O 100%", "motion": "stretches La–O"}, {"frequency_cm-1": 350, "symmetry": "Eg", "relative_intensity": null, "raman_active": true, "kinetic_energy": "O 100%", "motion": "stretches La–O"}, {"frequency_cm-1": 499, "symmetry": "A1u", "relative_intensity": null, "raman_active": false, "kinetic_energy": "O 100%", "motion": "stretches La–O"}, {"frequency_cm-1": 514, "symmetry": "A2g", "relative_intensity": null, "raman_active": false, "kinetic_energy": "O 100%", "motion": "stretches La–O"}]}, "ground_state": {"method": "r²SCAN", "program": "dft", "energy_above_hull_meV_per_atom": 51, "magnetic_order": "none"}, "notes_on_the_results": {"notes": ["The Born charges, as means over directions and each element's atoms, are 4.08 for La and −2.72 for O. A line's dipole needn't follow from the mean Born charges, since their principal values run from −3.22 to −1.91 for O.", "The remaining notes are on the crystal's structure and ground state.", "The crystal lies 51 meV per atom above another structure of this formula, one from the Materials Project in space group P-3m1."]}, "run_times": {"this_property": ["r²SCAN DFPT Γ-point phonons, permittivity and Born charges with their ground state (10 atoms, 4×4×4 k-mesh, further k-points of its own for the field's response): 16 s on 16 vCPUs (AMD EPYC)."]}}